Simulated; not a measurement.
{"material": "Cr on GaN(000-1)", "family": "contacts to nitride semiconductors", "design": {"semiconductor": "GaN", "face": "(000-1)", "contact": "Cr"}, "name": "Cr on GaN(000-1)", "semiconductor": "GaN", "semiconductor_face": "(000-1)", "contact": "Cr", "contact_structure": "bcc", "contact_space_group": "Im-3m", "spin": "none, so any magnetic order is left out", "terminating_element": null, "segregated_element": null, "method": "Periodic cells of alternating semiconductor and contact, each with two interfaces and its own orientation of the contact, which takes the strain. The learned potential PET-MAD chose each cell's endings and arrangement. Our DFT code then relaxed all but the semiconductor's middle in r²SCAN (PAW, 480 eV). A barrier joins r²SCAN's Fermi level to the bulk's HSE06 band edges through the electrostatic potential in that middle, with spin–orbit coupling in the valence edge. It is the named face's, and the interface energy is the mean of that face's and the opposite one's. The interface energy is against the bulk semiconductor and the strained contact, whose strain energy is the learned potential's, at the chemical potentials given, and against the pure element for any added atoms. A relaxation has settled once its forces are under 0.12 eV/Å and the next step promises under 0.03 eV, or once they are under 0.35 eV/Å and two steps have gained under 0.03 eV.", "check_against_measurements": {"summary": "This method failed its comparison with measurements on such contacts. Against published electron barriers of 13 contacts on GaN and AlN, it was 1.16 eV off (root mean square), though studies of n-type and p-type layers differ by more than that among themselves. Within one study, the difference between two contacts was 1.00 eV off, which is worse than the 0.42 eV of predicting none. AlGaN₂, BN, most compounds and interface energies are unchecked. That comparison came before the search was made to favour stoichiometric faces, and a rerun of most of its cases was still worse than predicting none. The calculated gaps of GaN and AlN are 3.15 and 5.61 eV, against a measured 3.43 (Liu et al., MRS Proceedings) and 6.02 (Physical Review B 82, 075208, 2010). So these values are this method's, and aren't known to be a real contact's.", "properties": {}}, "notes": ["on this polar face the barrier is rough, as the potential's slope in the semiconductor's middle is followed in a straight line to the face", "every interface is clean and at 0 K; the search lets the outer 3 to 4 Å of each crystal mix, which for a reactive metal can take up most or all of the contact, as that may be only 11 Å thick", "the search is short and can miss the lowest arrangement, and the barriers have no image lowering or band bending", "the k-mesh is shifted to leave out the zone's centre, so states at a band's very edge aren't sampled; a negative barrier means that the Fermi level lies in the band, and its size is rough", "VASP supplied the band edges' small steps from the k-mesh to the true extrema, and the spin–orbit shift", "the search could add or remove outer atoms, so the element that meets the contact needn't be the one that usually ends this face"], "caution": "Some of these results are doubtful; see the notes after them.", "electron_barrier_eV": 0.66, "hole_barrier_eV": 2.49, "hse06_band_gap_eV": 3.15, "interface_energy_J_per_m2": 1.55, "values_are": "means over the cells", "cells_without_a_result": 0, "barrier_standard_error_eV": 0.22, "barrier_standard_error_is": "from these cells' scatter", "chemical_potentials_against_the_elements_eV": {"Ga": -0.65, "N": -0.65, "Cr": 0.0}, "cells": [{"contact_face": "(100)", "contact_strains_percent": [-1.4, -2.4], "area_angstrom2": 61.6, "formula": "Cr72Ga56N64", "electron_barrier_eV": 0.74, "hole_barrier_eV": 2.42, "interface_energy_J_per_m2": 1.44, "rough_electron_barrier_at_the_opposite_face_eV": 0.56, "k_mesh": [6, 2, 1], "largest_force_eV_per_angstrom": 0.107, "relaxation_settled": true, "thickest_mixed_layer_angstrom": 0.0, "contact_atoms": 72, "contact_atoms_over_3.6_angstrom_from_the_semiconductors": 42, "structure_from_the_learned_potential": {"lattice_angstrom": [[4.783, 2.761, 0.0], [-7.971, 8.284, 0.0], [-2.878, 2.524, 34.707]], "species": ["Cr", "Cr", "Cr", "Cr", "Cr", "Cr", "Cr", "Cr", "Cr", "Cr", "Cr", "Cr", "Cr", "Cr", "Cr", "Cr", "Cr", "Cr", "Cr", "Cr", "Cr", "Cr", "N", "Cr", "Cr", "N", "N", "N", "N", "N", "N", "N", "N", "Ga", "Ga", "Ga", "N", "Ga", "N", "Ga", "Ga", "Ga", "N", "N", "N", "Ga", "Ga", "Ga", "Ga", "Ga", "Ga", "Ga", "N", "N", "N", "N", "N", "N", "N", "Ga", "Ga", "Ga", "Ga", "Ga", "Ga", "Ga", "N", "N", "N", "N", "N", "N", "N", "Ga", "Ga", "Ga", "Ga", "Ga", "Ga", "Ga", "N", "N", "N", "N", "N", "N", "N", "Ga", "Ga", "Ga", "Ga", "Ga", "Ga", "Ga", "N", "N", "N", "N", "N", "N", "N", "Ga", "Ga", "Ga", "Ga", "Ga", "Ga", "Ga", "N", "N", "N", "N", "N", "N", "N", "Ga", "Ga", "Ga", "Ga", "Ga", "Ga", "Ga", "N", "N", "N", "N", "N", "N", "N", "Ga", "Ga", "Ga", "Ga", "Ga", "Ga", "Ga", "N", "N", "N", "N", "N", "N", "N", "N", "Cr", "Cr", "Cr", "Cr", "Cr", "Cr", "Cr", "Cr", "Cr", "Cr", "Cr", "Cr", "Cr", "Cr", "Cr", "Cr", "Cr", "Cr", "Cr", "Cr", "Cr", "Cr", "Cr", "Cr", "Cr", "Cr", "Cr", "Cr", "Cr", "Cr", "Cr", "Cr", "Cr", "Cr", "Cr", "Cr", "Cr", "Cr", "Cr", "Cr", "Cr", "Cr", "Cr", "Cr", "Cr", "Cr", "Cr", "Cr"], "cartesian_positions_angstrom": [[0.736, 4.796, -13.519], [-3.047, 5.826, -13.518], [2.131, 2.374, -13.51], [-4.445, 8.246, -13.516], [-1.652, 3.417, -13.518], [-0.651, 7.208, -13.522], [-0.254, 0.994, -13.513], [-2.045, 9.629, -13.528], [-3.548, 3.936, -12.17], [-2.547, 7.734, -12.21], [2.631, 4.277, -12.108], [4.025, 1.869, -12.158], [0.243, 2.893, -12.158], [-1.156, 5.318, -12.103], [-4.934, 6.353, -12.114], [1.648, 0.458, -12.12], [-0.657, 7.185, -10.595], [-1.673, 3.388, -10.65], [-0.209, 1.051, -10.539], [-2.123, 9.57, -10.506], [-3.004, 5.805, -10.594], [0.778, 4.803, -10.64], [-3.525, 3.907, -10.114], [2.064, 2.358, -10.536], [-4.379, 8.263, -10.527], [2.664, 4.218, -10.072], [-2.528, 7.664, -10.277], [3.991, 1.89, -10.21], [0.172, 3.014, -10.105], [-4.952, 6.347, -10.092], [-6.335, 8.741, -10.087], [0.009, 5.478, -7.484], [-3.18, 5.542, -7.503], [-4.807, 6.414, -8.085], [0.01, 3.628, -8.09], [-6.374, 9.15, -8.079], [1.609, 2.722, -7.49], [-1.565, 6.428, -8.215], [-4.762, 8.271, -7.5], [-3.226, 3.708, -8.093], [3.148, 3.729, -8.094], [-3.168, 9.234, -8.047], [-1.602, 8.26, -7.442], [-1.619, 2.795, -7.476], [4.748, 2.792, -7.456], [-4.774, 8.277, -5.495], [-3.18, 5.531, -5.509], [-1.59, 8.271, -5.487], [-1.602, 2.774, -5.493], [0.0, 5.512, -5.503], [-0.007, 0.01, -5.481], [1.599, 2.752, -5.498], [-6.371, 9.197, -4.889], [-4.779, 6.44, -4.889], [-3.188, 9.207, -4.885], [-3.196, 3.688, -4.893], [-1.589, 6.432, -4.882], [3.18, 3.69, -4.886], [0.004, 3.672, -4.889], [-6.377, 9.204, -2.917], [-4.783, 6.443, -2.917], [-3.188, 9.204, -2.917], [-3.188, 3.682, -2.917], [-1.594, 6.443, -2.917], [3.188, 3.682, -2.917], [0.0, 3.682, -2.917], [-4.783, 8.284, -2.277], [-3.188, 5.522, -2.277], [-1.594, 8.284, -2.277], [-1.594, 2.761, -2.277], [0.0, 5.522, -2.277], [0.0, 0.0, -2.277], [1.594, 2.761, -2.277], [-4.783, 8.284, -0.32], [-3.188, 5.522, -0.32], [-1.594, 8.284, -0.32], [-1.594, 2.761, -0.32], [0.0, 5.522, -0.32], [0.0, 0.0, -0.32], [1.594, 2.761, -0.32], [-6.377, 9.204, 0.32], [-4.783, 6.443, 0.32], [-3.188, 9.204, 0.32], [-3.188, 3.682, 0.32], [-1.594, 6.443, 0.32], [3.188, 3.682, 0.32], [0.0, 3.682, 0.32], [-6.377, 9.204, 2.277], [-4.783, 6.443, 2.277], [-3.188, 9.204, 2.277], [-3.188, 3.682, 2.277], [-1.594, 6.443, 2.277], [3.188, 3.682, 2.277], [0.0, 3.682, 2.277], [-4.783, 8.284, 2.917], [-3.188, 5.522, 2.917], [-1.594, 8.284, 2.917], [-1.594, 2.761, 2.917], [0.0, 5.522, 2.917], [0.0, 0.0, 2.917], [1.594, 2.761, 2.917], [-4.779, 8.286, 4.864], [-3.191, 5.531, 4.861], [-1.592, 8.29, 4.863], [-1.596, 2.763, 4.859], [-0.001, 5.528, 4.858], [0.004, -0.002, 4.862], [1.596, 2.761, 4.858], [-6.374, 9.204, 5.515], [-4.785, 6.448, 5.529], [-3.186, 9.203, 5.529], [-3.192, 3.69, 5.504], [-1.596, 6.45, 5.513], [3.191, 3.678, 5.505], [0.001, 3.684, 5.5], [-0.008, 3.68, 7.434], [-3.192, 3.696, 7.439], [3.192, 3.676, 7.441], [-1.598, 6.454, 7.449], [-6.374, 9.202, 7.452], [-3.183, 9.207, 7.473], [-4.781, 6.452, 7.473], [-1.607, 2.758, 8.059], [-0.008, 5.523, 8.085], [1.585, 2.761, 8.092], [-7.962, 8.287, 8.115], [-3.183, 5.537, 8.115], [-4.784, 8.295, 8.14], [-1.589, 8.282, 8.145], [-1.624, 2.751, 9.991], [0.038, 5.534, 10.004], [1.612, 2.789, 10.015], [0.02, 0.028, 10.058], [-3.155, 5.537, 10.06], [-4.751, 8.306, 10.081], [-1.56, 8.304, 10.085], [-3.178, 3.711, 10.632], [3.208, 3.684, 10.638], [-0.085, 3.642, 10.677], [-4.755, 6.461, 10.722], [-3.163, 9.223, 10.725], [1.585, 0.96, 10.771], [-1.56, 6.412, 10.79], [1.321, 4.48, 12.409], [-0.627, 4.754, 12.468], [0.546, 2.683, 12.494], [-3.136, 3.544, 12.558], [3.063, 3.835, 12.558], [-6.089, 8.631, 12.597], [-3.406, 9.544, 12.604], [-1.975, 7.025, 12.604], [-4.62, 6.133, 12.609], [-1.639, 9.208, 13.951], [-4.035, 7.838, 13.952], [2.561, 1.973, 13.957], [-0.227, 6.813, 13.962], [-1.22, 3.016, 13.961], [-2.634, 5.428, 13.98], [0.163, 0.582, 13.975], [1.172, 4.396, 14.237], [-2.14, 7.312, 15.465], [-5.93, 8.351, 15.463], [-0.747, 4.912, 15.485], [0.659, 2.474, 15.484], [-3.533, 9.729, 15.478], [-4.532, 5.937, 15.482], [3.057, 3.869, 15.502], [-3.123, 3.531, 15.508], [-1.64, 9.215, 16.865], [0.155, 0.582, 16.879], [-1.24, 3.004, 16.89], [-2.639, 5.421, 16.884], [-4.031, 7.834, 16.866], [2.55, 1.964, 16.871], [1.155, 4.386, 16.957], [-0.244, 6.805, 16.884], [-4.531, 5.937, 18.326], [-5.925, 8.351, 18.32], [0.654, 2.485, 18.332], [-0.743, 4.904, 18.338], [-2.139, 7.317, 18.324], [-3.532, 9.732, 18.321], [3.045, 3.866, 18.334], [-3.134, 3.523, 18.342], [-2.637, 5.421, 19.751], [-4.032, 7.835, 19.737], [2.546, 1.966, 19.721], [1.148, 4.386, 19.757], [-0.246, 6.802, 19.761], [-1.641, 9.216, 19.737], [0.156, 0.586, 19.746], [-1.24, 3.003, 19.756]]}, "structure_relaxed_in_r2scan": {"lattice_angstrom": [[4.783, 2.761, 0.0], [-7.971, 8.284, 0.0], [-2.829, 2.45, 34.812]], "species": ["Cr", "Cr", "Cr", "Cr", "Cr", "Cr", "Cr", "Cr", "Cr", "Cr", "Cr", "Cr", "Cr", "Cr", "Cr", "Cr", "Cr", "Cr", "Cr", "Cr", "Cr", "Cr", "N", "Cr", "Cr", "N", "N", "N", "N", "N", "N", "N", "N", "Ga", "Ga", "Ga", "N", "Ga", "N", "Ga", "Ga", "Ga", "N", "N", "N", "Ga", "Ga", "Ga", "Ga", "Ga", "Ga", "Ga", "N", "N", "N", "N", "N", "N", "N", "Ga", "Ga", "Ga", "Ga", "Ga", "Ga", "Ga", "N", "N", "N", "N", "N", "N", "N", "Ga", "Ga", "Ga", "Ga", "Ga", "Ga", "Ga", "N", "N", "N", "N", "N", "N", "N", "Ga", "Ga", "Ga", "Ga", "Ga", "Ga", "Ga", "N", "N", "N", "N", "N", "N", "N", "Ga", "Ga", "Ga", "Ga", "Ga", "Ga", "Ga", "N", "N", "N", "N", "N", "N", "N", "Ga", "Ga", "Ga", "Ga", "Ga", "Ga", "Ga", "N", "N", "N", "N", "N", "N", "N", "Ga", "Ga", "Ga", "Ga", "Ga", "Ga", "Ga", "N", "N", "N", "N", "N", "N", "N", "N", "Cr", "Cr", "Cr", "Cr", "Cr", "Cr", "Cr", "Cr", "Cr", "Cr", "Cr", "Cr", "Cr", "Cr", "Cr", "Cr", "Cr", "Cr", "Cr", "Cr", "Cr", "Cr", "Cr", "Cr", "Cr", "Cr", "Cr", "Cr", "Cr", "Cr", "Cr", "Cr", "Cr", "Cr", "Cr", "Cr", "Cr", "Cr", "Cr", "Cr", "Cr", "Cr", "Cr", "Cr", "Cr", "Cr", "Cr", "Cr"], "cartesian_positions_angstrom": [[0.699, 4.891, -13.596], [-3.087, 5.914, -13.581], [2.092, 2.47, -13.57], [-4.485, 8.328, -13.56], [-1.688, 3.511, -13.596], [-0.675, 7.31, -13.586], [-0.286, 1.095, -13.577], [-2.065, 9.728, -13.562], [-3.589, 4.041, -12.196], [-2.572, 7.833, -12.298], [2.584, 4.379, -12.178], [3.982, 1.984, -12.275], [0.205, 2.995, -12.207], [-1.193, 5.414, -12.2], [-4.956, 6.444, -12.102], [1.627, 0.549, -12.147], [-0.72, 7.134, -10.614], [-1.713, 3.435, -10.732], [-0.254, 1.238, -10.605], [-2.288, 9.615, -10.512], [-2.963, 5.841, -10.633], [0.774, 4.887, -10.698], [-3.531, 3.959, -10.112], [1.934, 2.491, -10.624], [-4.344, 8.421, -10.543], [2.632, 4.288, -10.064], [-2.525, 7.717, -10.432], [3.916, 2.08, -10.419], [0.098, 3.165, -10.054], [-4.97, 6.465, -10.119], [-6.367, 8.858, -10.117], [0.024, 5.46, -7.469], [-3.191, 5.534, -7.496], [-4.823, 6.407, -8.133], [0.014, 3.618, -8.06], [-6.379, 9.118, -8.104], [1.625, 2.704, -7.502], [-1.554, 6.416, -8.223], [-4.77, 8.252, -7.484], [-3.231, 3.704, -8.084], [3.178, 3.714, -8.12], [-3.14, 9.19, -8.105], [-1.578, 8.235, -7.415], [-1.622, 2.785, -7.463], [4.755, 2.77, -7.444], [-4.773, 8.266, -5.515], [-3.185, 5.528, -5.526], [-1.583, 8.263, -5.495], [-1.604, 2.762, -5.497], [0.002, 5.505, -5.508], [-0.004, -0.007, -5.497], [1.608, 2.736, -5.515], [-6.37, 9.189, -4.876], [-4.774, 6.436, -4.868], [-3.187, 9.195, -4.871], [-3.194, 3.683, -4.878], [-1.587, 6.42, -4.867], [3.182, 3.679, -4.875], [0.009, 3.66, -4.882], [-6.377, 9.204, -2.917], [-4.783, 6.443, -2.917], [-3.188, 9.204, -2.917], [-3.188, 3.682, -2.917], [-1.594, 6.443, -2.917], [3.188, 3.682, -2.917], [0.0, 3.682, -2.917], [-4.783, 8.284, -2.277], [-3.188, 5.522, -2.277], [-1.594, 8.284, -2.277], [-1.594, 2.761, -2.277], [0.0, 5.522, -2.277], [0.0, 0.0, -2.277], [1.594, 2.761, -2.277], [-4.783, 8.284, -0.32], [-3.188, 5.522, -0.32], [-1.594, 8.284, -0.32], [-1.594, 2.761, -0.32], [0.0, 5.522, -0.32], [0.0, 0.0, -0.32], [1.594, 2.761, -0.32], [-6.377, 9.204, 0.32], [-4.783, 6.443, 0.32], [-3.188, 9.204, 0.32], [-3.188, 3.682, 0.32], [-1.594, 6.443, 0.32], [3.188, 3.682, 0.32], [0.0, 3.682, 0.32], [-6.377, 9.204, 2.277], [-4.783, 6.443, 2.277], [-3.188, 9.204, 2.277], [-3.188, 3.682, 2.277], [-1.594, 6.443, 2.277], [3.188, 3.682, 2.277], [0.0, 3.682, 2.277], [-4.783, 8.284, 2.917], [-3.188, 5.522, 2.917], [-1.594, 8.284, 2.917], [-1.594, 2.761, 2.917], [0.0, 5.522, 2.917], [0.0, 0.0, 2.917], [1.594, 2.761, 2.917], [-4.782, 8.279, 4.872], [-3.193, 5.522, 4.87], [-1.595, 8.282, 4.87], [-1.598, 2.755, 4.869], [-0.003, 5.519, 4.866], [0.0, -0.009, 4.871], [1.593, 2.754, 4.866], [-6.377, 9.198, 5.509], [-4.787, 6.44, 5.518], [-3.188, 9.196, 5.519], [-3.194, 3.681, 5.498], [-1.596, 6.441, 5.506], [3.187, 3.671, 5.5], [-0.001, 3.677, 5.496], [-0.01, 3.667, 7.443], [-3.195, 3.682, 7.448], [3.186, 3.664, 7.451], [-1.6, 6.44, 7.456], [-6.378, 9.191, 7.461], [-3.186, 9.193, 7.477], [-4.784, 6.439, 7.475], [-1.608, 2.746, 8.048], [-0.008, 5.509, 8.081], [1.581, 2.75, 8.091], [-7.968, 8.273, 8.099], [-3.186, 5.523, 8.095], [-4.786, 8.28, 8.119], [-1.592, 8.27, 8.127], [-1.626, 2.736, 10.001], [0.035, 5.52, 10.017], [1.603, 2.764, 10.038], [0.011, 0.01, 10.064], [-3.161, 5.522, 10.061], [-4.757, 8.283, 10.082], [-1.564, 8.286, 10.091], [-3.18, 3.697, 10.616], [3.197, 3.668, 10.629], [-0.084, 3.63, 10.672], [-4.756, 6.441, 10.702], [-3.17, 9.207, 10.704], [1.594, 0.926, 10.73], [-1.566, 6.405, 10.76], [1.314, 4.506, 12.448], [-0.665, 4.771, 12.484], [0.493, 2.725, 12.557], [-3.108, 3.568, 12.591], [3.073, 3.832, 12.592], [-6.095, 8.707, 12.603], [-3.384, 9.524, 12.608], [-1.916, 6.986, 12.624], [-4.634, 6.164, 12.624], [-1.628, 9.235, 13.974], [-4.02, 7.855, 13.978], [2.572, 1.987, 14.0], [-0.213, 6.837, 14.011], [-1.226, 3.033, 14.018], [-2.627, 5.445, 14.025], [0.169, 0.606, 14.009], [1.185, 4.417, 14.279], [-2.13, 7.341, 15.496], [-5.911, 8.366, 15.493], [-0.736, 4.939, 15.521], [0.673, 2.49, 15.524], [-3.523, 9.762, 15.505], [-4.513, 5.953, 15.518], [3.071, 3.894, 15.546], [-3.105, 3.554, 15.555], [-1.624, 9.234, 16.89], [0.174, 0.602, 16.921], [-1.228, 3.027, 16.925], [-2.625, 5.45, 16.923], [-4.02, 7.86, 16.888], [2.564, 1.995, 16.903], [1.172, 4.408, 16.976], [-0.221, 6.825, 16.913], [-4.521, 5.959, 18.357], [-5.91, 8.371, 18.35], [0.671, 2.502, 18.375], [-0.732, 4.922, 18.373], [-2.128, 7.341, 18.352], [-3.52, 9.755, 18.353], [3.062, 3.885, 18.378], [-3.121, 3.545, 18.381], [-2.624, 5.455, 19.785], [-4.02, 7.867, 19.754], [2.56, 1.992, 19.758], [1.167, 4.408, 19.776], [-0.229, 6.824, 19.784], [-1.622, 9.236, 19.771], [0.172, 0.609, 19.796], [-1.226, 3.032, 19.793]]}}, {"contact_face": "(110)", "contact_strains_percent": [4.9, -1.1], "area_angstrom2": 52.8, "formula": "Cr64Ga47N51", "electron_barrier_eV": 0.25, "hole_barrier_eV": 2.9, "interface_energy_J_per_m2": 1.52, "rough_electron_barrier_at_the_opposite_face_eV": 1.14, "k_mesh": [4, 4, 1], "largest_force_eV_per_angstrom": 0.118, "relaxation_settled": true, "thickest_mixed_layer_angstrom": 0.6, "contact_atoms": 64, "contact_atoms_over_3.6_angstrom_from_the_semiconductors": 36, "structure_from_the_learned_potential": {"lattice_angstrom": [[-3.188, 5.523, 0.0], [-6.377, -5.523, 0.0], [3.23, 2.246, 35.109]], "species": ["Cr", "Cr", "Cr", "Cr", "Cr", "Cr", "Cr", "Cr", "Cr", "Cr", "Cr", "Cr", "Cr", "Cr", "Cr", "Cr", "Cr", "Cr", "N", "N", "N", "N", "N", "N", "Ga", "Ga", "Ga", "Ga", "Ga", "Ga", "N", "N", "N", "N", "N", "N", "Ga", "Ga", "Ga", "Ga", "Ga", "Ga", "N", "N", "N", "N", "N", "N", "Ga", "Ga", "Ga", "Ga", "Ga", "Ga", "N", "N", "N", "N", "N", "N", "Ga", "Ga", "Ga", "Ga", "Ga", "Ga", "N", "N", "N", "N", "N", "N", "Ga", "Ga", "Ga", "Ga", "Ga", "Ga", "N", "N", "N", "N", "N", "N", "Ga", "Ga", "Ga", "Ga", "Ga", "Ga", "N", "N", "N", "N", "N", "N", "Ga", "Ga", "Ga", "Ga", "Ga", "Ga", "N", "N", "N", "N", "N", "N", "Ga", "Ga", "Ga", "Ga", "Ga", "Cr", "N", "N", "N", "Cr", "Cr", "Cr", "Cr", "Cr", "Cr", "Cr", "Cr", "Cr", "Cr", "Cr", "Cr", "Cr", "Cr", "Cr", "Cr", "Cr", "Cr", "Cr", "Cr", "Cr", "Cr", "Cr", "Cr", "Cr", "Cr", "Cr", "Cr", "Cr", "Cr", "Cr", "Cr", "Cr", "Cr", "Cr", "Cr", "Cr", "Cr", "Cr", "Cr", "Cr", "Cr", "Cr", "Cr", "Cr"], "cartesian_positions_angstrom": [[-8.105, 0.205, -13.19], [-3.101, -1.106, -13.185], [-5.948, 2.023, -13.147], [-5.252, -2.924, -13.146], [-3.848, 3.854, -13.14], [-0.97, 0.76, -13.138], [-5.601, -0.45, -13.107], [-3.459, 1.39, -13.081], [-7.734, -2.294, -13.075], [-6.749, -1.293, -11.275], [-4.463, 0.409, -11.276], [-2.092, -0.155, -11.141], [-6.938, 1.123, -11.135], [-2.406, 2.296, -11.131], [-9.11, -0.764, -11.136], [-4.255, -2.009, -11.118], [-4.898, 2.935, -11.046], [-6.278, -3.854, -11.037], [-5.836, -2.213, -10.01], [-5.378, 1.316, -9.995], [-8.256, 0.509, -9.991], [-2.899, -1.463, -9.988], [-1.475, 1.17, -9.988], [-3.322, 3.415, -9.979], [-6.296, -1.908, -8.121], [-4.866, 0.982, -8.117], [-1.599, 0.946, -8.074], [-7.987, 0.844, -8.084], [-3.162, -1.789, -8.078], [-3.195, 3.664, -8.062], [-3.242, 0.07, -7.494], [-6.375, -0.064, -7.491], [-7.937, -2.734, -7.469], [-4.71, -2.818, -7.468], [-0.039, -0.021, -7.438], [-4.795, 2.785, -7.418], [-6.374, -0.024, -5.518], [-4.788, 2.77, -5.481], [-4.758, -2.781, -5.506], [-3.208, 0.026, -5.516], [-7.956, -2.752, -5.505], [-0.012, -0.007, -5.489], [-7.967, 0.902, -4.879], [-3.192, -1.82, -4.876], [-6.356, -1.856, -4.877], [-4.802, 0.924, -4.873], [-3.181, 3.676, -4.868], [-1.604, 0.926, -4.879], [-7.971, 0.92, -2.917], [-3.188, -1.841, -2.917], [-6.377, -1.841, -2.917], [-4.783, 0.92, -2.917], [-3.188, 3.682, -2.917], [-1.594, 0.92, -2.917], [-6.377, 0.0, -2.277], [-4.783, 2.761, -2.277], [-4.783, -2.761, -2.277], [-3.188, 0.0, -2.277], [-7.971, -2.761, -2.277], [0.0, 0.0, -2.277], [-6.377, 0.0, -0.32], [-4.783, 2.761, -0.32], [-4.783, -2.761, -0.32], [-3.188, 0.0, -0.32], [-7.971, -2.761, -0.32], [0.0, 0.0, -0.32], [-7.971, 0.92, 0.32], [-3.188, -1.841, 0.32], [-6.377, -1.841, 0.32], [-4.783, 0.92, 0.32], [-3.188, 3.682, 0.32], [-1.594, 0.92, 0.32], [-7.971, 0.92, 2.277], [-3.188, -1.841, 2.277], [-6.377, -1.841, 2.277], [-4.783, 0.92, 2.277], [-3.188, 3.682, 2.277], [-1.594, 0.92, 2.277], [-6.377, 0.0, 2.917], [-4.783, 2.761, 2.917], [-4.783, -2.761, 2.917], [-3.188, 0.0, 2.917], [-7.971, -2.761, 2.917], [0.0, 0.0, 2.917], [-6.376, -0.001, 4.862], [-4.777, 2.76, 4.848], [-4.783, -2.766, 4.847], [-3.176, 0.011, 4.855], [-7.978, -2.761, 4.856], [-0.004, 0.015, 4.857], [-7.973, 0.923, 5.525], [-3.186, -1.838, 5.487], [-6.379, -1.855, 5.504], [-4.774, 0.92, 5.515], [-3.195, 3.696, 5.511], [-1.592, 0.931, 5.552], [-3.178, -1.844, 7.398], [-6.388, -1.881, 7.428], [-3.213, 3.726, 7.436], [-4.764, 0.908, 7.448], [-7.982, 0.919, 7.463], [-1.577, 0.946, 7.507], [-6.371, -0.029, 8.016], [-4.794, 2.746, 8.088], [-4.76, -2.75, 8.104], [-3.169, -0.013, 8.111], [-1.642, 2.799, 8.139], [-6.378, -5.512, 8.21], [-6.41, -0.266, 9.878], [-4.472, -2.508, 10.0], [-4.746, 2.826, 10.007], [-3.026, -0.173, 10.009], [-2.002, 3.118, 10.026], [-6.154, -5.259, 10.184], [-7.626, 1.082, 10.661], [-4.862, 0.622, 10.731], [-6.939, -3.752, 10.85], [-7.906, -0.466, 11.956], [-5.977, 1.552, 11.987], [-5.374, -1.034, 11.995], [-1.083, 0.236, 12.022], [-3.035, -1.695, 12.019], [-5.345, -3.485, 12.096], [-3.667, 3.421, 12.074], [-3.528, 0.969, 12.112], [-7.671, -2.803, 12.301], [-4.475, -0.031, 13.991], [-6.944, 0.558, 14.003], [-2.035, -0.661, 14.033], [-4.15, -2.509, 14.046], [-2.74, 4.304, 14.053], [-6.238, -4.39, 14.055], [-4.86, 2.439, 14.051], [-6.594, -1.861, 14.062], [-2.367, 1.819, 14.074], [-5.19, -3.421, 16.023], [-8.031, -0.353, 16.034], [-7.679, -2.806, 16.025], [-0.958, 0.271, 16.044], [-3.794, 3.339, 16.03], [-3.443, 0.886, 16.035], [-3.088, -1.562, 16.007], [-5.906, 1.486, 16.01], [-5.555, -0.961, 16.032], [-6.261, -4.342, 18.014], [-2.723, 4.255, 18.012], [-2.373, 1.802, 18.016], [-2.016, -0.655, 18.01], [-4.86, 2.422, 18.011], [-4.497, -0.04, 18.009], [-4.135, -2.501, 18.01], [-6.974, 0.572, 18.01], [-6.613, -1.886, 18.014], [-0.955, 0.27, 20.006], [-3.787, 3.327, 20.006], [-3.437, 0.878, 19.99], [-3.096, -1.56, 20.007], [-5.907, 1.484, 20.005], [-5.556, -0.966, 19.997], [-5.206, -3.415, 20.003], [-8.021, -0.367, 20.008], [-7.68, -2.805, 19.991]]}, "structure_relaxed_in_r2scan": {"lattice_angstrom": [[-3.188, 5.523, 0.0], [-6.377, -5.523, 0.0], [3.23, 2.231, 35.075]], "species": ["Cr", "Cr", "Cr", "Cr", "Cr", "Cr", "Cr", "Cr", "Cr", "Cr", "Cr", "Cr", "Cr", "Cr", "Cr", "Cr", "Cr", "Cr", "N", "N", "N", "N", "N", "N", "Ga", "Ga", "Ga", "Ga", "Ga", "Ga", "N", "N", "N", "N", "N", "N", "Ga", "Ga", "Ga", "Ga", "Ga", "Ga", "N", "N", "N", "N", "N", "N", "Ga", "Ga", "Ga", "Ga", "Ga", "Ga", "N", "N", "N", "N", "N", "N", "Ga", "Ga", "Ga", "Ga", "Ga", "Ga", "N", "N", "N", "N", "N", "N", "Ga", "Ga", "Ga", "Ga", "Ga", "Ga", "N", "N", "N", "N", "N", "N", "Ga", "Ga", "Ga", "Ga", "Ga", "Ga", "N", "N", "N", "N", "N", "N", "Ga", "Ga", "Ga", "Ga", "Ga", "Ga", "N", "N", "N", "N", "N", "N", "Ga", "Ga", "Ga", "Ga", "Ga", "Cr", "N", "N", "N", "Cr", "Cr", "Cr", "Cr", "Cr", "Cr", "Cr", "Cr", "Cr", "Cr", "Cr", "Cr", "Cr", "Cr", "Cr", "Cr", "Cr", "Cr", "Cr", "Cr", "Cr", "Cr", "Cr", "Cr", "Cr", "Cr", "Cr", "Cr", "Cr", "Cr", "Cr", "Cr", "Cr", "Cr", "Cr", "Cr", "Cr", "Cr", "Cr", "Cr", "Cr", "Cr", "Cr", "Cr", "Cr"], "cartesian_positions_angstrom": [[-8.117, 0.22, -13.204], [-3.115, -1.104, -13.201], [-5.96, 2.035, -13.157], [-5.275, -2.909, -13.153], [-3.862, 3.864, -13.159], [-0.99, 0.77, -13.161], [-5.621, -0.438, -13.128], [-3.482, 1.396, -13.116], [-7.748, -2.284, -13.101], [-6.775, -1.262, -11.269], [-4.47, 0.41, -11.276], [-2.106, -0.144, -11.152], [-6.936, 1.133, -11.143], [-2.424, 2.297, -11.19], [-9.141, -0.765, -11.153], [-4.297, -1.995, -11.128], [-4.891, 2.952, -11.075], [-6.327, -3.849, -11.061], [-5.863, -2.232, -10.009], [-5.382, 1.353, -9.996], [-8.164, 0.391, -9.999], [-2.994, -1.38, -9.992], [-1.486, 1.169, -9.98], [-3.334, 3.413, -9.976], [-6.296, -1.915, -8.124], [-4.876, 0.994, -8.126], [-1.601, 0.951, -8.082], [-7.978, 0.826, -8.101], [-3.178, -1.771, -8.091], [-3.205, 3.661, -8.077], [-3.248, 0.084, -7.485], [-6.368, -0.068, -7.477], [-7.943, -2.73, -7.466], [-4.706, -2.832, -7.47], [-0.035, -0.019, -7.444], [-4.814, 2.799, -7.417], [-6.374, -0.026, -5.518], [-4.794, 2.774, -5.488], [-4.761, -2.784, -5.515], [-3.211, 0.029, -5.522], [-7.961, -2.753, -5.513], [-0.014, -0.007, -5.501], [-7.968, 0.9, -4.871], [-3.197, -1.818, -4.868], [-6.359, -1.86, -4.868], [-4.802, 0.928, -4.863], [-3.184, 3.678, -4.859], [-1.604, 0.926, -4.869], [-7.971, 0.92, -2.917], [-3.188, -1.841, -2.917], [-6.377, -1.841, -2.917], [-4.783, 0.92, -2.917], [-3.188, 3.682, -2.917], [-1.594, 0.92, -2.917], [-6.377, 0.0, -2.277], [-4.783, 2.761, -2.277], [-4.783, -2.761, -2.277], [-3.188, 0.0, -2.277], [-7.971, -2.761, -2.277], [0.0, 0.0, -2.277], [-6.377, 0.0, -0.32], [-4.783, 2.761, -0.32], [-4.783, -2.761, -0.32], [-3.188, 0.0, -0.32], [-7.971, -2.761, -0.32], [0.0, 0.0, -0.32], [-7.971, 0.92, 0.32], [-3.188, -1.841, 0.32], [-6.377, -1.841, 0.32], [-4.783, 0.92, 0.32], [-3.188, 3.682, 0.32], [-1.594, 0.92, 0.32], [-7.971, 0.92, 2.277], [-3.188, -1.841, 2.277], [-6.377, -1.841, 2.277], [-4.783, 0.92, 2.277], [-3.188, 3.682, 2.277], [-1.594, 0.92, 2.277], [-6.377, 0.0, 2.917], [-4.783, 2.761, 2.917], [-4.783, -2.761, 2.917], [-3.188, 0.0, 2.917], [-7.971, -2.761, 2.917], [0.0, 0.0, 2.917], [-6.38, -0.003, 4.875], [-4.781, 2.752, 4.859], [-4.786, -2.769, 4.86], [-3.178, 0.008, 4.866], [-7.98, -2.764, 4.866], [-0.005, 0.013, 4.867], [-7.976, 0.921, 5.526], [-3.187, -1.84, 5.479], [-6.381, -1.856, 5.498], [-4.776, 0.912, 5.514], [-3.199, 3.693, 5.494], [-1.59, 0.928, 5.543], [-3.18, -1.848, 7.406], [-6.389, -1.874, 7.438], [-3.215, 3.72, 7.436], [-4.757, 0.905, 7.469], [-7.984, 0.922, 7.487], [-1.574, 0.949, 7.52], [-6.37, -0.023, 8.022], [-4.794, 2.746, 8.076], [-4.766, -2.742, 8.095], [-3.156, -0.02, 8.105], [-1.641, 2.807, 8.125], [-6.381, -5.522, 8.179], [-6.413, -0.304, 9.898], [-4.491, -2.491, 10.018], [-4.779, 2.798, 10.021], [-2.995, -0.198, 10.03], [-2.014, 3.159, 10.026], [-6.147, -5.294, 10.204], [-7.655, 1.083, 10.668], [-4.839, 0.653, 10.709], [-6.952, -3.726, 10.83], [-7.919, -0.481, 11.936], [-5.981, 1.514, 12.013], [-5.424, -1.063, 12.003], [-1.094, 0.27, 12.004], [-3.04, -1.733, 12.02], [-5.359, -3.486, 12.107], [-3.703, 3.422, 12.067], [-3.539, 0.959, 12.118], [-7.687, -2.821, 12.293], [-4.5, -0.043, 14.002], [-6.968, 0.552, 13.994], [-2.048, -0.676, 14.032], [-4.152, -2.521, 14.034], [-2.751, 4.282, 14.039], [-6.25, -4.401, 14.043], [-4.862, 2.424, 14.05], [-6.609, -1.885, 14.063], [-2.388, 1.796, 14.083], [-5.208, -3.435, 16.0], [-8.042, -0.365, 16.013], [-7.697, -2.813, 16.002], [-0.98, 0.253, 16.023], [-3.807, 3.331, 16.003], [-3.456, 0.872, 16.023], [-3.106, -1.573, 15.995], [-5.918, 1.476, 15.982], [-5.562, -0.969, 16.011], [-6.278, -4.343, 17.978], [-2.736, 4.251, 17.978], [-2.391, 1.796, 17.993], [-2.028, -0.667, 17.978], [-4.876, 2.415, 17.978], [-4.516, -0.047, 17.98], [-4.142, -2.519, 17.974], [-6.991, 0.567, 17.978], [-6.627, -1.896, 17.984], [-0.976, 0.26, 19.957], [-3.799, 3.324, 19.962], [-3.453, 0.873, 19.945], [-3.112, -1.564, 19.957], [-5.92, 1.473, 19.955], [-5.572, -0.976, 19.944], [-5.225, -3.421, 19.952], [-8.039, -0.375, 19.948], [-7.695, -2.813, 19.944]]}}, {"contact_face": "(310)", "contact_strains_percent": [3.5, 0.8], "area_angstrom2": 52.8, "formula": "Cr56Ga48N55", "electron_barrier_eV": 1.01, "hole_barrier_eV": 2.15, "interface_energy_J_per_m2": 1.7, "rough_electron_barrier_at_the_opposite_face_eV": 0.79, "k_mesh": [4, 4, 1], "largest_force_eV_per_angstrom": 0.188, "relaxation_settled": true, "thickest_mixed_layer_angstrom": 0.7, "contact_atoms": 56, "contact_atoms_over_3.6_angstrom_from_the_semiconductors": 22, "structure_from_the_learned_potential": {"lattice_angstrom": [[-3.188, 5.523, 0.0], [-6.377, -5.523, 0.0], [-3.485, -0.494, 34.203]], "species": ["Cr", "Cr", "Cr", "Cr", "Cr", "Cr", "Cr", "Cr", "Cr", "Cr", "Cr", "Cr", "Cr", "N", "N", "N", "Cr", "Cr", "Cr", "N", "N", "Ga", "N", "Ga", "N", "N", "Ga", "Ga", "Ga", "Ga", "N", "N", "N", "Ga", "Ga", "Ga", "Ga", "Ga", "Ga", "N", "N", "N", "N", "N", "N", "Ga", "Ga", "Ga", "Ga", "Ga", "Ga", "N", "N", "N", "N", "N", "N", "Ga", "Ga", "Ga", "Ga", "Ga", "Ga", "N", "N", "N", "N", "N", "N", "Ga", "Ga", "Ga", "Ga", "Ga", "Ga", "N", "N", "N", "N", "N", "N", "Ga", "Ga", "Ga", "Ga", "Ga", "Ga", "N", "N", "N", "N", "N", "N", "Ga", "Ga", "Ga", "Ga", "Ga", "Ga", "N", "N", "N", "N", "N", "N", "Ga", "Ga", "Ga", "Ga", "Ga", "Ga", "N", "N", "N", "N", "N", "N", "Cr", "Cr", "Cr", "Cr", "N", "Cr", "Cr", "N", "Cr", "Cr", "Cr", "Cr", "Cr", "Cr", "Cr", "Cr", "Cr", "Cr", "Cr", "Cr", "Cr", "Cr", "Cr", "Cr", "Cr", "Cr", "Cr", "Cr", "Cr", "Cr", "Cr", "Cr", "Cr", "Cr", "Cr", "Cr", "Cr", "Cr", "Cr", "Cr", "Cr", "Cr"], "cartesian_positions_angstrom": [[-3.776, 4.517, -12.97], [-5.407, -0.97, -12.918], [-6.181, -3.741, -12.965], [-4.616, 1.771, -12.981], [-2.782, -1.789, -12.18], [-1.963, 0.906, -12.266], [-6.752, 0.981, -12.104], [-7.44, -1.8, -11.998], [-3.364, 2.774, -11.114], [-4.914, -2.602, -11.049], [-8.924, 0.169, -11.037], [-4.191, 0.146, -10.964], [-1.649, -0.656, -10.447], [-2.61, 1.114, -10.41], [-3.366, -1.585, -10.178], [-7.446, 1.215, -10.14], [-5.687, 2.233, -10.477], [-7.256, -3.71, -10.437], [-6.274, -0.303, -10.25], [-6.478, -2.115, -10.006], [-3.161, 4.21, -9.936], [-4.756, 0.898, -8.283], [-4.792, 2.751, -7.541], [-3.176, 3.729, -8.067], [-1.635, 2.73, -7.448], [-6.369, -0.02, -7.54], [-6.405, -1.904, -8.004], [-3.211, -1.803, -8.088], [-7.958, 0.949, -8.11], [-1.564, 0.881, -8.074], [-3.195, 0.021, -7.48], [-4.772, -2.758, -7.468], [-9.513, 0.034, -7.395], [-6.368, -0.001, -5.521], [-4.788, 2.753, -5.534], [-4.774, -2.763, -5.488], [-3.195, 0.007, -5.505], [-7.988, -2.772, -5.477], [0.014, 0.01, -5.46], [-7.949, 0.923, -4.876], [-3.183, -1.838, -4.894], [-6.38, -1.844, -4.899], [-4.788, 0.922, -4.894], [-3.201, 3.678, -4.886], [-1.599, 0.914, -4.873], [-7.971, 0.92, -2.917], [-3.188, -1.841, -2.917], [-6.377, -1.841, -2.917], [-4.783, 0.92, -2.917], [-3.188, 3.682, -2.917], [-1.594, 0.92, -2.917], [-6.377, 0.0, -2.277], [-4.783, 2.761, -2.277], [-4.783, -2.761, -2.277], [-3.188, 0.0, -2.277], [-7.971, -2.761, -2.277], [0.0, 0.0, -2.277], [-6.377, 0.0, -0.32], [-4.783, 2.761, -0.32], [-4.783, -2.761, -0.32], [-3.188, 0.0, -0.32], [-7.971, -2.761, -0.32], [0.0, 0.0, -0.32], [-7.971, 0.92, 0.32], [-3.188, -1.841, 0.32], [-6.377, -1.841, 0.32], [-4.783, 0.92, 0.32], [-3.188, 3.682, 0.32], [-1.594, 0.92, 0.32], [-7.971, 0.92, 2.277], [-3.188, -1.841, 2.277], [-6.377, -1.841, 2.277], [-4.783, 0.92, 2.277], [-3.188, 3.682, 2.277], [-1.594, 0.92, 2.277], [-6.377, 0.0, 2.917], [-4.783, 2.761, 2.917], [-4.783, -2.761, 2.917], [-3.188, 0.0, 2.917], [-7.971, -2.761, 2.917], [0.0, 0.0, 2.917], [-6.378, 0.005, 4.859], [-4.777, 2.766, 4.862], [-4.783, -2.761, 4.868], [-3.189, 0.002, 4.861], [-7.973, -2.752, 4.863], [0.005, -0.003, 4.865], [-7.97, 0.917, 5.522], [-3.184, -1.84, 5.503], [-6.38, -1.833, 5.51], [-4.786, 0.924, 5.505], [-3.188, 3.682, 5.535], [-1.59, 0.926, 5.494], [-1.583, 0.933, 7.424], [-4.794, 0.931, 7.443], [-3.175, -1.845, 7.443], [-6.383, -1.821, 7.451], [-7.969, 0.911, 7.471], [-3.193, 3.68, 7.494], [-3.183, 0.015, 8.044], [-4.79, -2.751, 8.056], [-7.957, -2.77, 8.122], [-0.018, 0.013, 8.123], [-4.787, 2.751, 8.133], [-6.363, 0.006, 8.147], [-3.179, -0.01, 9.95], [-4.795, -2.751, 9.97], [-7.935, -2.82, 10.062], [-0.037, 0.04, 10.072], [-4.802, 2.733, 10.105], [-6.338, 0.024, 10.117], [-3.217, -1.806, 10.58], [-3.154, 3.683, 10.597], [-7.971, 0.95, 10.622], [-6.374, -1.836, 10.724], [-1.665, 0.883, 10.825], [-4.693, 0.898, 10.814], [-2.776, 3.923, 12.399], [-3.77, -1.684, 12.414], [-3.08, 1.135, 12.407], [-7.953, 1.252, 12.526], [-6.197, 2.128, 12.62], [-6.216, -1.881, 12.63], [-5.243, 0.55, 13.011], [-6.469, -3.598, 13.189], [-0.731, 0.171, 13.164], [-4.577, 3.062, 13.353], [-1.901, 2.357, 13.999], [-7.557, -0.393, 14.03], [-2.813, -0.406, 14.084], [-6.8, 2.373, 14.393], [-5.779, -3.96, 14.986], [-4.953, -1.192, 14.987], [-4.116, 1.518, 15.021], [-3.35, 4.288, 15.039], [-7.078, -2.041, 15.884], [-1.498, 0.709, 15.893], [-6.28, 0.673, 15.894], [-5.483, 3.474, 15.962], [-2.846, 2.639, 16.764], [-3.659, -0.119, 16.769], [-8.453, -0.126, 16.766], [-4.491, -2.864, 16.849], [-5.023, 1.819, 17.698], [-5.833, -0.946, 17.666], [-4.234, 4.588, 17.697], [-6.62, -3.703, 17.669], [-7.192, 1.002, 18.564], [-7.995, -1.762, 18.577], [-3.204, -1.76, 18.59], [-2.403, 0.998, 18.577], [-9.359, 0.173, 19.469], [-3.775, 2.941, 19.483], [-5.359, -2.591, 19.457], [-4.541, 0.173, 19.426], [-1.949, -0.662, 20.408], [-5.926, 2.138, 20.377], [-7.554, -3.409, 20.345], [-6.75, -0.646, 20.338]]}, "structure_relaxed_in_r2scan": {"lattice_angstrom": [[-3.188, 5.523, 0.0], [-6.377, -5.523, 0.0], [-3.247, -0.404, 34.293]], "species": ["Cr", "Cr", "Cr", "Cr", "Cr", "Cr", "Cr", "Cr", "Cr", "Cr", "Cr", "Cr", "Cr", "N", "N", "N", "Cr", "Cr", "Cr", "N", "N", "Ga", "N", "Ga", "N", "N", "Ga", "Ga", "Ga", "Ga", "N", "N", "N", "Ga", "Ga", "Ga", "Ga", "Ga", "Ga", "N", "N", "N", "N", "N", "N", "Ga", "Ga", "Ga", "Ga", "Ga", "Ga", "N", "N", "N", "N", "N", "N", "Ga", "Ga", "Ga", "Ga", "Ga", "Ga", "N", "N", "N", "N", "N", "N", "Ga", "Ga", "Ga", "Ga", "Ga", "Ga", "N", "N", "N", "N", "N", "N", "Ga", "Ga", "Ga", "Ga", "Ga", "Ga", "N", "N", "N", "N", "N", "N", "Ga", "Ga", "Ga", "Ga", "Ga", "Ga", "N", "N", "N", "N", "N", "N", "Ga", "Ga", "Ga", "Ga", "Ga", "Ga", "N", "N", "N", "N", "N", "N", "Cr", "Cr", "Cr", "Cr", "N", "Cr", "Cr", "N", "Cr", "Cr", "Cr", "Cr", "Cr", "Cr", "Cr", "Cr", "Cr", "Cr", "Cr", "Cr", "Cr", "Cr", "Cr", "Cr", "Cr", "Cr", "Cr", "Cr", "Cr", "Cr", "Cr", "Cr", "Cr", "Cr", "Cr", "Cr", "Cr", "Cr", "Cr", "Cr", "Cr", "Cr"], "cartesian_positions_angstrom": [[-4.003, 4.447, -13.101], [-5.581, -1.051, -13.082], [-6.392, -3.815, -13.109], [-4.819, 1.698, -13.102], [-2.953, -1.875, -12.238], [-2.154, 0.85, -12.409], [-6.969, 0.883, -12.27], [-7.735, -1.875, -12.296], [-3.493, 2.802, -11.265], [-5.073, -2.751, -11.165], [-9.153, 0.078, -11.213], [-4.374, 0.104, -11.102], [-1.856, -0.613, -10.539], [-2.789, 1.139, -10.594], [-3.509, -1.722, -10.264], [-7.657, 0.914, -10.177], [-5.958, 1.912, -10.581], [-7.473, -3.531, -10.54], [-6.677, -0.714, -10.599], [-6.331, -2.305, -9.765], [-3.41, 4.165, -9.989], [-4.808, 0.915, -8.338], [-4.796, 2.77, -7.529], [-3.203, 3.741, -8.094], [-1.649, 2.756, -7.442], [-6.36, -0.017, -7.464], [-6.361, -1.893, -7.904], [-3.218, -1.826, -8.162], [-7.936, 0.916, -8.119], [-1.563, 0.91, -8.145], [-3.214, 0.015, -7.539], [-4.73, -2.794, -7.422], [-9.526, 0.044, -7.422], [-6.363, 0.006, -5.509], [-4.792, 2.759, -5.554], [-4.753, -2.775, -5.474], [-3.2, 0.007, -5.559], [-7.999, -2.771, -5.486], [0.008, 0.013, -5.487], [-7.956, 0.913, -4.852], [-3.177, -1.826, -4.877], [-6.375, -1.852, -4.881], [-4.776, 0.929, -4.878], [-3.206, 3.686, -4.871], [-1.606, 0.913, -4.871], [-7.971, 0.92, -2.917], [-3.188, -1.841, -2.917], [-6.377, -1.841, -2.917], [-4.783, 0.92, -2.917], [-3.188, 3.682, -2.917], [-1.594, 0.92, -2.917], [-6.377, 0.0, -2.277], [-4.783, 2.761, -2.277], [-4.783, -2.761, -2.277], [-3.188, 0.0, -2.277], [-7.971, -2.761, -2.277], [0.0, 0.0, -2.277], [-6.377, 0.0, -0.32], [-4.783, 2.761, -0.32], [-4.783, -2.761, -0.32], [-3.188, 0.0, -0.32], [-7.971, -2.761, -0.32], [0.0, 0.0, -0.32], [-7.971, 0.92, 0.32], [-3.188, -1.841, 0.32], [-6.377, -1.841, 0.32], [-4.783, 0.92, 0.32], [-3.188, 3.682, 0.32], [-1.594, 0.92, 0.32], [-7.971, 0.92, 2.277], [-3.188, -1.841, 2.277], [-6.377, -1.841, 2.277], [-4.783, 0.92, 2.277], [-3.188, 3.682, 2.277], [-1.594, 0.92, 2.277], [-6.377, 0.0, 2.917], [-4.783, 2.761, 2.917], [-4.783, -2.761, 2.917], [-3.188, 0.0, 2.917], [-7.971, -2.761, 2.917], [0.0, 0.0, 2.917], [-6.382, -0.001, 4.867], [-4.779, 2.762, 4.87], [-4.787, -2.768, 4.876], [-3.19, -0.001, 4.87], [-7.974, -2.757, 4.869], [0.003, -0.007, 4.875], [-7.972, 0.912, 5.52], [-3.189, -1.846, 5.495], [-6.382, -1.839, 5.508], [-4.789, 0.919, 5.494], [-3.187, 3.678, 5.531], [-1.59, 0.924, 5.493], [-1.58, 0.931, 7.437], [-4.799, 0.922, 7.442], [-3.184, -1.851, 7.444], [-6.382, -1.829, 7.461], [-7.969, 0.905, 7.485], [-3.19, 3.674, 7.502], [-3.185, 0.012, 8.019], [-4.791, -2.76, 8.056], [-7.956, -2.77, 8.129], [-0.016, 0.004, 8.119], [-4.79, 2.746, 8.105], [-6.364, -0.002, 8.136], [-3.185, -0.02, 9.933], [-4.809, -2.751, 9.997], [-7.921, -2.816, 10.097], [-0.042, 0.03, 10.09], [-4.824, 2.728, 10.078], [-6.343, -0.006, 10.135], [-3.223, -1.802, 10.558], [-3.186, 3.665, 10.602], [-7.97, 0.936, 10.627], [-6.365, -1.843, 10.764], [-1.678, 0.877, 10.799], [-4.693, 0.902, 10.781], [-2.713, 3.937, 12.395], [-3.77, -1.688, 12.439], [-3.12, 1.099, 12.373], [-7.976, 1.284, 12.558], [-6.188, 2.126, 12.586], [-6.098, -1.87, 12.814], [-5.21, 0.583, 12.959], [-6.541, -3.64, 13.11], [-0.729, 0.127, 13.15], [-4.529, 3.035, 13.314], [-1.885, 2.392, 14.016], [-7.565, -0.346, 14.077], [-2.803, -0.388, 14.093], [-6.811, 2.387, 14.333], [-5.807, -3.945, 14.958], [-4.968, -1.149, 14.988], [-4.107, 1.564, 15.002], [-3.336, 4.312, 15.014], [-7.081, -2.01, 15.842], [-1.502, 0.718, 15.873], [-6.271, 0.707, 15.866], [-5.464, 3.483, 15.926], [-2.83, 2.65, 16.743], [-3.65, -0.109, 16.75], [-8.442, -0.092, 16.755], [-4.489, -2.834, 16.789], [-5.007, 1.845, 17.644], [-5.812, -0.926, 17.66], [-4.21, 4.614, 17.654], [-6.611, -3.68, 17.633], [-7.178, 1.029, 18.517], [-7.976, -1.743, 18.519], [-3.19, -1.728, 18.541], [-2.388, 1.029, 18.519], [-9.325, 0.193, 19.424], [-3.734, 2.948, 19.405], [-5.355, -2.568, 19.425], [-4.536, 0.19, 19.38], [-1.941, -0.644, 20.302], [-5.936, 2.122, 20.276], [-7.512, -3.391, 20.317], [-6.723, -0.648, 20.327]]}}], "notes_on_the_results": {"known_limit": "This design's search didn't favour stoichiometric faces.", "notes": ["in cells 1 and 3 the two interfaces together hold much more N than the semiconductor's formula gives, as the search could add and remove atoms; a real contact with less N to draw on could have another barrier", "the chemical potentials given are in the middle of the range that the two crystals allow; the search could add or remove atoms at those, as if from a reservoir, and the interface energy includes what that gained; had the two crystals been their only source, with pure elements left over, the same cells would give about 2.1 J/m², or less if those elements reacted in turn", "at electron barriers under 0.29 eV the Fermi level is inside r²SCAN's own conduction band, whose electrons may hold the barrier up"]}, "run_times": ["structure search with the learned potential PET-MAD, 6 runs (136 to 192 atoms): 482 to 981 s each on 16 vCPUs (AMD EPYC, Intel Xeon).", "r²SCAN relaxation in our DFT code, 3 runs (159 to 192 atoms): 257 to 718 s each on 16 vCPUs (AMD EPYC).", "r²SCAN single point in our DFT code (192 atoms): 863 s on 16 vCPUs (AMD EPYC).", "r²SCAN single point in our DFT code, 2 runs (159 to 162 atoms): 156 to 166 s each on 16 vCPUs (AMD EPYC)."]}